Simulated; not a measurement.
{"fragment": "SiBr3CH3", "formula": "SiCH3Br3", "face": "tetragonal WSi₂(112)", "about": "Part of a network of reactions for the thermal atomic layer deposition of WSi2 on itself. The slab was cut from the crystal at rev-vdW-DF2's lattice (a = 3.226, c = 7.858 Å), and is 8.4 Å thick, with its lowest 57% of atoms held and Si outermost. In rev-vdW-DF2 it had the lowest surface energy of 19 endings of 9 low-index faces that aren't polar, each in its smallest cell, at chemical potentials midway between those of the film's equilibria with its two neighbouring solids. In rev-vdW-DF2's tests of this slab with Cl, CO and an adatom, a finer k-mesh than the energies' moved an energy of adsorption by up to 0.005 eV (0.3%), a wider cell (where the site was the same) by 0.04 eV (2.4%), and more held layers by 0.09 eV (5.5%), where the percentages are of those energies' mean size. Its outer atoms shift off their symmetric places, in patterns that lie within 0.02 eV a cell of one another. The film is taken to be this form of the crystal, though it may grow in another, or be amorphous.", "method": "Plane-wave PAW DFT. rev-vdW-DF2 made the structures and vibrations, from starts that learned potentials proposed, and r²SCAN+rVV10, optB88-vdW and RPBE are single points on those structures. optB88-vdW is close kin to rev-vdW-DF2, so their agreement shows little, and RPBE has no dispersion, so it binds large fragments too weakly. A star marks what is adsorbed. Each fragment is alone in its cell on a clean face, where a film that grows is crowded and rough. Energies are electronic, with no zero-point energy unless they say so. The slab is W24Si60, with its lowest 48 atoms held, in a cell of 1.24 nm² by 27.5 Å, with a dipole correction. Its k-mesh is 2×2 shifted for structures and 3×3 for energies, which are extrapolated from a Gaussian smearing of 0.2 eV. Each energy had a search for lower electronic states. rev-vdW-DF2's also tested for a magnet, and the other methods have spin only where it found one. Free molecules and solids were relaxed in rev-vdW-DF2 too, in cells and meshes of their own, and each method has one cutoff for them and the slab. Atoms count as bonded within 1.22 times the sum of their covalent radii plus 0.1 Å, and hollows of different stacking aren't told apart. Wavenumbers are with the slab held still, so by the reduced mass the stretch of a bond to one of its atoms is too low, by up to about half where that atom is much the lighter.", "search": "The learned potential PET-MAD relaxed 112 starts, which were made by bringing the free molecule down onto the face, so a form that lies behind a barrier isn't among them. It then tried 96 changes to the lowest. Another learned potential relaxed 144 more starts. DFT relaxed 5 of the proposed structures.", "known_errors": ["Against 9 binding energies of H, O and small molecules on Ru, Rh and Ir, derived from measurements, the mean absolute error was 0.33 eV (29% of the mean size) in rev-vdW-DF2, 0.49 (43%) in r²SCAN+rVV10, 0.33 (29%) in optB88-vdW and 0.29 (25%) in RPBE. In rev-vdW-DF2, all of them were too strong. RPBE's error is mostly that of NH₃ and two alkanes, which it binds too weakly or not at all. In rev-vdW-DF2, 7 differences between them of over 0.2 eV (0.61 on average) were 25% off, and 100% had the right sign. So rev-vdW-DF2 missed our pass mark (0.2 eV and 25%, with differences under 50% off and 85% right in sign). Trends between faces are barely tested. No measured case had a halogen, a precursor or a large ligand, or was on Mo or a compound.", "A random 75 early fragments were searched again, about three times as hard and from another seed. In rev-vdW-DF2 that found a state over 0.1 eV lower (3% of a mean formation energy) in 6 of them, by at most 0.8 eV. The larger ones among them had had about 50 to 65 starts on PET-MAD, where later ones have 112."], "adsorption_energy_eV": {"reaction": "SiBr3CH3(g) → SiBr3CH3*", "rev-vdW-DF2": -0.52, "r²SCAN+rVV10": -0.54, "optB88-vdW": -0.64, "RPBE": 0.26, "range": "0.90 eV, 184% of their mean size (0.12 eV without RPBE)", "signs": "differ, but only by RPBE's"}, "formation_energy_eV": {"reaction": "CH4(g) + SiH4(g) + 3 HBr(g) → SiBr3CH3* + 4 H2(g)", "rev-vdW-DF2": -2.77, "r²SCAN+rVV10": -2.89, "optB88-vdW": -2.96, "RPBE": -1.61, "range": "1.35 eV, 53% of their mean size (0.19 eV without RPBE)", "signs": "agree"}, "desorption": {"about": "Whole, by detailed balance with an ideal gas, assuming that every collision sticks with no barrier, on 15 sites a nm². It may react sooner. The adsorbate's atoms vibrate harmonically on a rigid slab, with imaginary modes and those under 50 cm⁻¹ raised to that, which understates the entropy of what is loosely bound.", "°C": [200, 300, 400], "rev-vdW-DF2_zero_point_change_on_adsorbing_eV": 0.02, "free_energy_of_adsorption_at_10_Pa_eV": {"rev-vdW-DF2": [0.78, 1.03, 1.29], "r²SCAN+rVV10": [0.75, 1.01, 1.26], "optB88-vdW": [0.66, 0.92, 1.17]}, "log10_rate_constant_per_s": {"rev-vdW-DF2": [12.0, 12.7, 13.2], "r²SCAN+rVV10": [11.7, 12.5, 13.1], "optB88-vdW": [10.7, 11.7, 12.3], "range": [1.3, 1.0, 0.9]}, "unbound_at_this_structure_or_too_weakly_bound_for_a_rate_in": ["RPBE"]}, "in_rev-vdW-DF2": {"bonded": "no bond to the slab", "bonds_to_the_slab_Å": "none, and the nearest contact is 3.43 Å", "own_bonds_Å": {"C1–H2": 1.1, "C1–H3": 1.1, "C1–H4": 1.1, "C1–Si5": 1.85, "Si5–Br6": 2.24, "Si5–Br7": 2.23, "Si5–Br8": 2.23}, "bader_charge_e": -0.02, "bader_charges_e": {"C1": -0.73, "H2": 0.04, "H3": 0.04, "H4": 0.04, "Si5": 2.56, "Br6": -0.65, "Br7": -0.66, "Br8": -0.66}, "work_function_eV": {"clean": 4.63, "with_it": 3.96}, "largest_move_of_a_slab_atom_Å": 0.04, "wavenumbers_cm-1": "1 8 11 25 30 31 95 96 148 165 169 171 297 428 438 718 787 788 1240 1397 1397 2951 3041 3043", "structure_Å": "C1 0.00 0.00 5.70; H2 0.11 -1.04 6.02; H3 0.89 0.57 6.00; H4 -0.89 0.43 6.18; Si5 -0.19 0.07 3.86; Br6 -1.99 -1.09 3.23; Br7 -0.44 2.18 3.19; Br8 1.59 -0.83 2.86"}, "run_times": ["a search for a fragment's poses with the learned potential PET-MAD (92 atoms): 664 s on 16 vCPUs (AMD EPYC).", "relaxations with a learned potential, and not DFT (92 atoms): 21 s on one shared H100.", "rev-vdW-DF2 relaxation of a slab, 6 runs (84 to 92 atoms): 26 to 419 s each on 16 vCPUs (AMD EPYC, Intel Xeon).", "rev-vdW-DF2 single point on a slab, with a search for lower electronic states, 3 runs (84 to 92 atoms): 15 to 709 s each on 16 vCPUs (AMD EPYC, Intel Xeon).", "r²SCAN+rVV10 single point on a slab, with a search for lower electronic states, 2 runs (84 to 92 atoms): 90 to 123 s each on 16 vCPUs (AMD EPYC).", "optB88-vdW single point on a slab, with a search for lower electronic states, 2 runs (84 to 92 atoms): 30 to 49 s each on 16 vCPUs (AMD EPYC).", "RPBE single point on a slab, with a search for lower electronic states, 2 runs (84 to 92 atoms): 39 to 53 s each on 16 vCPUs (Intel Xeon).", "rev-vdW-DF2 force constants of an adsorbate by finite differences in the DFT code, 2 runs (92 atoms): 286 to 326 s each on 16 vCPUs (AMD EPYC, Intel Xeon)."]}